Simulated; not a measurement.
{"formula": "CuCrSbO6", "space_group": "P4_2nm", "property": "refractive index and optical absorption", "method": {"name": "r²SCAN+U by independent particles, moved to HSE06's gap, without excitons, local fields, phonons or spin–orbit coupling", "program": "dft", "known_error": "We have no test on magnets, and in our tests on 54 other crystals with direct gaps over 1.2 eV, it missed the refractive index measured below the gap by 3% on average."}, "notes": ["HSE06 can hold up moments and open a false gap in a compound that is really a metal, as many with one d electron or a mixed valence are.", "The onsets share the error of HSE06's gap. In our tests on 44 magnetic insulators of 3d metals, HSE06 missed the measured gap, mostly an edge of absorption, by 0.7 eV on average, and was usually too wide.", "The remaining notes are on the crystal's structure and ground state.", "r²SCAN binds monovalent Cu in oxides too weakly against divalent Cu and the metal, by about 0.1 eV for each Cu atom in our test against measurement. So it makes Cu₂O unstable against CuO and Cu, though the real one is stable.", "r²SCAN+U can choose the wrong magnetic order, or give one to a crystal that really has none."], "caution": "Some of these results are doubtful; see the notes after them.", "values": {"refractive_index_at_long_wavelengths": 2.74, "electronic_permittivity": 7.53, "refractive_index_at_589_nm": 3.12, "refractive_index_at_589_nm_by_polarisation": {"across c": 3.05, "along c": 3.27}, "birefringence_at_long_wavelengths": 0.043, "birefringence_at_589_nm": 0.225, "abbe_number": null, "onset_of_direct_absorption_at_1_per_μm_eV": 1.67, "onset_above_band_gap_eV": 0.13, "onset_of_direct_absorption_at_10_per_μm_eV": 1.9, "direct_absorption_at_589_nm_per_μm": 13, "efficiency_of_an_ideal_solar_cell_0.5_μm_thick_by_direct_absorption_percent": 26.8}, "structure": {"cell": {"a": 4.512, "c": 9.05}, "sites": [["Cu", "2a", 0, 0, 0], ["Cr", "2a", 0, 0, 0.3329], ["Sb", "2a", 0, 0, 0.6655], ["O", "4c", 0.1919, 0.1919, 0.1708], ["O", "4c", 0.1937, 0.1937, 0.495], ["O", "4c", 0.2042, 0.2042, 0.8319]], "relaxed_in": "r²SCAN+U (U = 1 eV on Cr)", "starting_structure": "a calculated one from the Alexandria database"}, "ground_state": {"method": "r²SCAN+U", "program": "dft", "energy_above_hull_meV_per_atom": 55, "magnetic_order": "ferrimagnetic"}, "notes_on_the_results": {"notes": ["Every transition is moved up by 1.31 eV, which makes the least direct gap 1.65 eV, as in HSE06. The band gap in HSE06 is 1.55 eV, and without phonons nothing is absorbed between the two.", "The transition across r²SCAN+U's least direct gap, at Γ, is forbidden or nearly so: its Kane energy 2|p|²/m is under 0.01 eV. The first transition at that point whose mean Kane energy is 1 eV or more lies 2.66 eV higher.", "The polarisations' onsets lie close together: their spread, from where one reaches 1 per μm to where all do, is 0.03 eV.", "Up to 9 eV, the mean ε₂, smoothed by 0.1 eV, has peaks of 9.1 at 3.0 eV, 5.7 at 5.3 eV and 5.0 at 6.2 eV.", "Light of 589 nm lies above the direct gap, so the index there is the real part of a complex one, which we haven't tested and which can change fast with the wavelength. The mean index doesn't rise from 656 nm to 486, where it is 3.50 and 3.39, so it has no Abbe number.", "Sunlight (AM1.5G) offers 27.3 mA/cm² above the band gap of 1.55 eV, of which a film 500 nm thick on a mirror, with no reflection at its front, absorbs 23.3 by direct transitions. With only the radiative loss of a perfect absorber with that gap, a film's efficiency would be 26.8%. That is as uncertain as the absorption near the edge.", "The shift exceeds the gap that it corrects, so the strength of the absorption near the edge is uncertain. Where that absorption is strong, the index is uncertain too, even at long wavelengths. In a magnet one shift for all transitions is crude, and those within an ion's own shell, which colour many such crystals, are missing. If p, d or f levels of Sb form a band edge, spin–orbit coupling mixes them, which can brighten a weak or forbidden transition, though not one that parity forbids.", "The remaining notes are on the crystal's structure and ground state.", "The crystal has moments on Cu, which has no U, and in our tests on such compounds so narrow a gap in r²SCAN+U was typically a seventh of HSE06's."]}, "run_times": {"this_property": ["HSE06 single point with band energies (18 atoms, 75 k-points, bands at 7 k-points, spin-polarised): 66 s on 16 vCPUs (AMD EPYC).", "r²SCAN+U single point with independent-particle optics (18 atoms, 256 k-points, 139 bands, k·p interpolation between the k-points, spin-polarised): 48 s on 16 vCPUs (AMD EPYC).", "r²SCAN+U single point with independent-particle optics (18 atoms, 256 k-points, 1 k-point for the optics, 31 empty bands, spin-polarised): 40 s on 16 vCPUs (AMD EPYC).", "Together these used 41 vCPU-minutes."]}}